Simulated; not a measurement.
{"formula": "La2NiPt3Zn4", "space_group": "P-4m2", "property": "optical response and colour of a metal", "method": {"name": "r²SCAN", "program": "dft", "known_error": "In our tests on 21 metals, its reflectance near 633 nm missed the measured one by 4 percentage points in the median, but by 19 to 28 in copper, TiN and AuAl₂, and in an earlier test by 38 in VN."}, "notes": ["The spectrum is that of independent particles, without local fields or spin–orbit coupling. The free electrons' damping isn't calculated, but taken as 0.1 eV. The transitions between bands are smeared by 0.1 eV, and their lifetimes, which would smooth peaks and dips, are left out.", "A reflectance is a flat surface's at normal incidence, and the colour is that of its mirror reflection in daylight. They and ε are means over polarisations. The film is free-standing and has that mean ε, and the sunlight is AM1.5G. The sphere is far smaller than the wavelength, and a value for a range is a mean over photon energy.", "r²SCAN misplaces the f levels of La, so the transitions from or to them are unreliable.", "The lowest plasmon is taken as the first energy at which ε₁ rises through zero with an ε₂ under 2, or under 5 if that zero is sharp. The strongest peak of energy loss can lie far higher. Over 8 eV ε₁ often grazes zero, so the plasmon can be many eV wide, and another zero could have counted. Its energy hasn't been tested against measurement."], "structure": {"cell": {"a": 4.158, "c": 10.838}, "sites": [["La", "2g", 0, 0.5, 0.2426], ["Ni", "1a", 0, 0, 0], ["Pt", "1b", 0.5, 0.5, 0], ["Pt", "2g", 0, 0.5, 0.6416], ["Zn", "1c", 0.5, 0.5, 0.5], ["Zn", "1d", 0, 0, 0.5], ["Zn", "2g", 0, 0.5, 0.8765]], "relaxed_in": "r²SCAN", "starting_structure": "a calculated one from the Alexandria database"}, "values": {"unscreened_plasma_energy_of_free_electrons_eV": 4.28, "least_unscreened_plasma_energy_over_polarisations_eV": 3.86, "polarisation_of_plasmon_and_onset": "across c", "lowest_plasmon_eV": 11.85, "interband_onset_eV": null, "reflectance_percent": {"450 nm": 50, "550 nm": 52, "633 nm": 60, "650 nm": 61}, "permittivity_at_633_nm": {"ε1": -6.6, "ε2": 15}, "interband_ε2": {"0.5 eV": 84, "0.75 eV": 71, "1 eV": 37, "1.25 eV": 24, "1.5 eV": 22, "2 eV": 14, "3 eV": 12, "5 eV": 5.3}, "plasmonic_quality_−ε1/ε2_at_633_nm": 0.45, "colour_CIELAB": {"L*": 78, "a*": 6, "b*": 4, "C*": 7}, "sunlight_absorbed_by_an_opaque_piece_percent": 38, "daylight_through_a_10_nm_film_percent": 33, "width_of_hyperbolic_range_eV": 0.0, "absorption_of_a_small_sphere_in_water_um2_per_um3": {"400 to 700 nm": 20, "700 to 1350 nm": 5.2}, "mean_interband_ε2_from_800_to_2500_nm": 46}, "ground_state": {"method": "r²SCAN", "program": "dft", "energy_above_hull_meV_per_atom": 55, "magnetic_order": "none"}, "notes_on_the_results": {"notes": ["The free electrons' plasma energy is 4.28 eV (4.5 across c and 3.9 along c). The plasmon is given for light polarised across c, where the crystal conducts best. That polarisation's ε₁ first rises through zero at 7.37 eV, but with an ε₂ of 3.1 that is too damped to count as a plasmon. With such a loss a zero counts only if its width is under a fifth of its energy, and this one's width is 2.07 eV. The lowest zero that is sharp, or has little loss, is the plasmon at 11.85 eV.", "For light polarised across c, the ε₂ of the transitions between bands is already over 1 at 0.3 eV, the lowest energy that is looked at, so no onset is given. A clear window, in which it stays under 1 just above the plasmon, is looked for only where the plasmon lies under 5 eV.", "The absorption of a small sphere of it in water has no strong, clear peak between 0.5 and 5 eV, but rises to 97 μm² per μm³ by 5 eV. The sphere's plasmon needs ε₁ near −3.5 and a small ε₂.", "From 3.34 eV to 3.71 eV, ε₁ is negative for one polarisation and positive for another, and that is the widest of several such stretches. But to count as hyperbolic it has to be larger in size than ε₂ in both, and no such range is 0.05 eV wide. Within that stretch it comes nearest at 3.52 eV, where ε is −2.2 + 9.5i across c and 1.9 + 11i along c."]}, "run_times": {"this_property": ["r²SCAN single point with independent-particle optics (10 atoms, 324 k-points, 162-point k-mesh for the optics, 175 bands, k·p interpolation between the k-points): 2.5 min on 4 vCPUs (Intel Xeon)."]}}